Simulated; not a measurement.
{"formula": "Ca4AlSi3", "space_group": "Pmm2", "property": "relaxed structure and formation energy", "method": {"name": "r²SCAN", "program": "dft", "known_error": "On alloys and other crystals with few anions or none in our tests, it missed measured formation enthalpies by 0.05 eV per atom and volumes by 1.5% on average. Its competing phases and elements may have used any of our builds. Put on one zero, their energies agreed within 0.13 meV per atom in nine of ten, but about one magnetic run in fifty ended in another state."}, "notes": ["A learned potential took the relaxation's first steps, and DFT finished it. No distortion of lower symmetry was looked for, except any that an order of spins or orbitals brings, so the crystal may be unstable against one.", "The hull is built from a list of measured and predicted phases of these elements, in the same method. Most of those were relaxed by a learned potential and then loosely by DFT, which in a few left the potential's cell as it was.", "The states at the Fermi level are averaged over about 0.1 eV.", "A label such as Ca1 counts that element's sites, in the structure's order.", "The formation energy is relative to fcc Ca, fcc Al and diamond Si.", "Our list of phases has no other structure of this formula, so none was compared."], "values": {"formation_energy_eV_per_atom": -0.541, "energy_above_hull_meV_per_atom": 11, "cohesive_energy_eV_per_atom": 3.78, "band_gap_eV": 0.0, "states_at_fermi_level_per_eV_per_atom": 0.22, "unenhanced_sommerfeld_coefficient_mJ_per_K2_per_mol_of_atoms": 0.52, "density_g_per_cm3": 2.27, "volume_Å3_per_atom": 24.88, "magnetic_order": "none", "dimensions_of_bonding": 3, "is_polar": true, "nearest_neighbours_Å": {"Si–Si": 2.47, "Al–Si": 2.51, "Ca–Si": 3.12, "Ca–Al": 3.15}, "neighbours": {"Ca1": "6 Si (4 at 3.12 and 2 at 3.14 Å), 1 Al at 3.32 Å and 6 Ca (2 at 3.56 and 4 at 3.90 Å)", "Ca2": "5 Si (4 at 3.13 and 1 at 3.15 Å), 2 Al at 3.20 Å and 6 Ca (2 at 3.71 and 4 at 3.86 Å)", "Ca3": "7 Si (4 at 3.13, 1 at 3.14 and 2 at 3.16 Å) and 6 Ca (2 at 3.56 and 4 at 3.86 Å)", "Ca4": "4 Al at 3.15 Å, 3 Si (1 at 3.20 and 2 at 3.27 Å) and 6 Ca (2 at 3.71 and 4 at 3.90 Å)", "Al": "2 Si at 2.51 Å (107° apart) and 7 Ca (4 at 3.15, 2 at 3.20 and 1 at 3.32 Å)", "Si1 and Si3": "2 Si at 2.47 Å (109° apart) and 7 Ca at 3.12 to 3.20 Å", "Si2": "2 Al at 2.51 Å (107° apart) and 7 Ca (4 at 3.13, 1 at 3.14 and 2 at 3.27 Å)"}, "lowest_mixture_of_other_formulas": [{"formula": "CaSi", "space_group": "Cmcm", "share_of_atoms": 0.562, "formation_energy_eV_per_atom": -0.609, "structure_is_from": "the Materials Project"}, {"formula": "Ca5Si3", "space_group": "I4/mcm", "share_of_atoms": 0.25, "formation_energy_eV_per_atom": -0.564, "structure_is_from": "the Materials Project"}, {"formula": "CaAl2", "space_group": "Fd-3m", "share_of_atoms": 0.188, "formation_energy_eV_per_atom": -0.363, "structure_is_from": "the Materials Project"}], "energy_above_that_mixture_meV_per_atom": 11}, "structure": {"cell": {"a": 4.031, "b": 4.534, "c": 10.891}, "sites": [["Ca", "1a", 0, 0, 0], ["Ca", "1b", 0, 0.5, 0.4884], ["Ca", "1c", 0.5, 0, 0.2696], ["Ca", "1d", 0.5, 0.5, 0.7744], ["Al", "1a", 0, 0, 0.6953], ["Si", "1b", 0, 0.5, 0.1995], ["Si", "1c", 0.5, 0, 0.5578], ["Si", "1d", 0.5, 0.5, 0.0681]], "relaxed_in": "r²SCAN", "before_relaxation": {"source": "a guess, made by putting other elements into a known structure and scaling its cell", "space_group": "Pmm2", "cell": {"a": 4.03, "b": 4.532, "c": 10.866}, "sites": [["Ca", "1a", 0, 0, 0], ["Ca", "1b", 0, 0.5, 0.4952], ["Ca", "1c", 0.5, 0, 0.2748], ["Ca", "1d", 0.5, 0.5, 0.7757], ["Al", "1a", 0, 0, 0.7046], ["Si", "1b", 0, 0.5, 0.2027], ["Si", "1c", 0.5, 0, 0.565], ["Si", "1d", 0.5, 0.5, 0.0707]]}}, "notes_on_the_results": {"notes": ["No moments survive from a start with parallel spins."]}, "run_times": {"relaxation_and_ground_state": ["The learned potential PET-MAD, first guess at the structure, which DFT may not use (8 atoms): 12 s on 4 vCPUs (AMD EPYC).", "r²SCAN single point, 4 runs (8 atoms): from 10 s (168 k-points, light settings) to 18 s (432 k-points) on 4 vCPUs (AMD EPYC), summing to 58 s.", "r²SCAN relaxation (8 atoms, 192 k-points, 5 steps): 8 s on 16 vCPUs (AMD EPYC).", "r²SCAN single point with band energies (8 atoms, 240 k-points, bands at 225 k-points): 11 s on 16 vCPUs (Intel Xeon).", "Together these used 9.7 vCPU-minutes."]}}